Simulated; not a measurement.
{"formula": "ZnSeO4", "space_group": "Cmcm", "property": "electric field gradients and quadrupole couplings", "method": {"name": "r²SCAN", "program": "dft", "known_error": "In our tests on 74 crystals, 83 quadrupole couplings of various elements lay typically 10% from the measured ones, and within 25% four times in five, though small ones can be far off."}, "notes": ["The gradients are for atoms at rest. Vzz is the tensor's principal value of largest size. A coupling is the size of eQVzz/h, for the isotope's tabulated quadrupole moment Q (Stone, IAEA, INDC(NDS)-0833, 2021). A site's number counts its element's sites in the structure's order.", "The remaining notes are on the crystal's structure and ground state.", "The gap in r²SCAN is typically 20 to 30% too narrow, by our tests."], "structure": {"cell": {"a": 5.482, "b": 8.143, "c": 6.526}, "sites": [["Zn", "4a", 0, 0, 0], ["Se", "4c", 0, 0.3509, 0.25], ["O", "8f", 0, 0.2437, 0.0391], ["O", "8g", 0.2456, 0.4723, 0.25]], "relaxed_in": "r²SCAN", "starting_structure": "a calculated one from the Open Quantum Materials Database"}, "values": {"sites": {"Zn": {"Vzz_1e21_V_per_m2": -4.76, "asymmetry": 0.06, "Vzz_axis": "towards a neighbouring O", "isotope": "67Zn", "quadrupole_coupling_size_MHz": 14.0, "highest_NQR_line_MHz": 4.21}, "Se": {"Vzz_1e21_V_per_m2": 1.45, "asymmetry": 0.75}, "O1": {"Vzz_1e21_V_per_m2": 18.2, "asymmetry": 0.31, "isotope": "17O", "quadrupole_coupling_size_MHz": 11.3, "highest_NQR_line_MHz": 3.32}, "O2": {"Vzz_1e21_V_per_m2": 17.5, "asymmetry": 0.32, "isotope": "17O", "quadrupole_coupling_size_MHz": 10.8, "highest_NQR_line_MHz": 3.19}}}, "ground_state": {"method": "r²SCAN", "program": "dft", "energy_above_hull_meV_per_atom": 0, "magnetic_order": "none"}, "notes_on_the_results": {"notes": ["Among the atoms of Zn, Vzz lies along 2 different directions."]}, "run_times": {"this_property": ["r²SCAN single point with electric field gradients (12 atoms, 320 k-points): 15 s on 4 vCPUs (AMD EPYC)."]}}